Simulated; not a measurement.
{"formula": "Ti8V2Fe", "space_group": "C2/m", "property": "magnetic moments under pressure", "method": {"name": "r²SCAN, from cells of slightly less and more volume with the shape and atoms relaxed, at 0 K", "program": "dft", "known_error": "In our tests of r²SCAN on three strongly magnetic metals, the net moment's fall with pressure was within 12% of the measured one in two of them, but three times too small in YFe₂, and in 29 crystals whose d ln m/d ln V was 1 or more, another meta-GGA found no magnetic order in half, and typically differed by a factor of two in the rest."}, "notes": ["The remaining notes are on the crystal's structure and ground state.", "r²SCAN puts the magnetic metals Cr, Fe and Co too low in energy beside many of their compounds, so one that has been made can seem unstable, most of all where that element is among its competing phases.", "r²SCAN can give a metal moments that are too large, or that the real one lacks, and can choose the wrong order."], "structure": {"cell": {"a": 14.409, "b": 4.404, "c": 5.921, "beta": 106.73}, "sites": [["Ti", "4i", 0.1047, 0, 0.4163], ["Ti", "4i", 0.1517, 0, 0.9102], ["Ti", "4i", 0.3244, 0, 0.7954], ["Ti", "4i", 0.4796, 0, 0.241], ["V", "4i", 0.2978, 0, 0.3363], ["Fe", "2a", 0, 0, 0]], "relaxed_in": "r²SCAN", "starting_structure": "a calculated one from the Alexandria database"}, "values": {"log_moment_slope_with_log_volume": 2.17, "hydrostatic_bulk_modulus_GPa": 105}, "ground_state": {"method": "r²SCAN", "program": "dft", "energy_above_hull_meV_per_atom": 80, "magnetic_order": "ferrimagnetic"}, "notes_on_the_results": {"notes": ["With 2% less and more volume (steps of 0.02 in ln V), and the shape and atoms relaxed, in the same magnetic order, the pressure changes by +2.18 and −2.02 GPa, which is a bulk modulus of 105 GPa. Each 1% of volume changes a by 0.33%, b by 0.31% and c by 0.35%, and the angles too.", "The integral of the spin density's size, which is 1.18 μB per atom, changes by −4.41% when squeezed and by +4.28% when stretched, so d ln m/d ln V is 2.17. The net moment changes by +0.007 and −0.008 μB per formula unit."]}, "run_times": {"this_property": ["r²SCAN relaxation in a fixed cell, 7 runs (11 atoms, 576 k-points, spin-polarised): from 26 s (1 step) to 6.3 min (5 steps) on 16 vCPUs, summing to 12 min."]}}